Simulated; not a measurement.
{"formula": "KPa(AsO4)2", "space_group": "P-3m1", "property": "band gap", "method": {"name": "HSE06, without phonons or spin–orbit coupling, but for the values that name the coupling", "program": "dft", "known_error": "In our three tests on gaps that end in an empty f level, HSE06 without spin–orbit coupling lay 0 to 1.1 eV above the measured optical gap."}, "notes": ["The change that spin–orbit coupling makes to the gap is from HSE06 made self-consistent with it.", "The remaining notes are on the crystal's structure and ground state.", "Few compounds of Pa have been made, so a missing competing phase is likelier than usual."], "structure": {"cell": {"a": 5.655, "c": 7.505}, "sites": [["K", "1a", 0, 0, 0], ["Pa", "1b", 0, 0, 0.5], ["As", "2d", "1/3", "2/3", 0.2303], ["O", "2d", "1/3", "2/3", 0.0138], ["O", "6i", 0.1741, 0.8259, 0.3246]], "relaxed_in": "r²SCAN", "starting_structure": "a calculated one from the Alexandria database"}, "values": {"band_gap_eV": 4.49, "gap_type": "indirect", "valence_top_at": "L", "conduction_bottom_at": "A", "least_direct_gap_eV": 4.53, "least_direct_gap_at": "Γ", "band_gap_with_spin_orbit_eV": 4.39, "gap_type_with_spin_orbit": "indirect, but nearly direct", "least_direct_gap_with_spin_orbit_eV": 4.4}, "ground_state": {"method": "r²SCAN", "program": "dft", "energy_above_hull_meV_per_atom": 19, "band_gap_eV": 2.91, "band_gap_with_spin_orbit_eV": 2.8, "magnetic_order": "none"}, "run_times": {"this_property": ["HSE06 single point with band energies, 2 runs (12 atoms): 17 s (18 k-points, bands at 1 k-point) and 50 s (48 k-points, bands at 4 k-points) on 16 vCPUs (Intel Xeon).", "HSE06+SOC single point with band energies (12 atoms, 18 k-points, bands at 1 k-point): 59 s on 16 vCPUs (AMD EPYC).", "Together these used 34 vCPU-minutes."]}}